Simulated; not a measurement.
{"formula": "BaSr2O3", "space_group": "P-3m1", "property": "point defect", "of": {"defect": "interstitial Sr"}, "method": {"name": "HSE06 supercell at one k-point, with the atoms held where r²SCAN left them after a search in PBEsol, and corrected for its size", "program": "VASP 6.6.1, with our DFT code for the band gap and the permittivities, and pydefect 0.10.1 for the correction", "known_error": "This sort of defect wasn't checked systematically, but donors' levels deeper than 0.1 eV were 0.3 eV from measured ones on average, and anion vacancies' 0.5 eV."}, "notes": ["Charges from +2 to 0 were calculated, in a supercell of 54 atoms whose images lie 11.2 Å apart. There, at one mean-value k-point, away from Γ, VASP relaxed seven defect structures with PBEsol, and then, with r²SCAN, the best at each charge that the defect held. A relaxation stops, often at its first step in the second functional, once it is predicted to gain under 4 meV more in the first or 8 meV in the second, and that gain is counted. One that runs out of steps may have up to 50 meV left. The size correction (after Kumagai and Oba) uses a static permittivity of 23 to 25 by axis.", "Only its likeliest places were calculated, so a lower one may have been missed. Only the nearest neighbours are listed, so longer bonds may be left out.", "The remaining notes are on the crystal's structure and ground state.", "The gap in r²SCAN is typically 20 to 30% too narrow, by our tests."], "caution": "Some of these results are doubtful; see the notes after them.", "values": {"host_band_gap_eV": 4.16, "stable_charges": [2, 1, 0], "further_charges_may_be_stable": true, "transition_levels": [{"charges": "+2/+1", "above_valence_band_eV": null, "below_conduction_band_eV": null}, {"charges": "+1/0", "above_valence_band_eV": null, "below_conduction_band_eV": null}]}, "structure": {"cell": {"a": 3.731, "c": 9.195}, "sites": [["Ba", "1a", 0, 0, 0], ["Sr", "2d", "1/3", "2/3", 0.3404], ["O", "1b", 0, 0, 0.5], ["O", "2d", "1/3", "2/3", 0.8189]], "relaxed_in": "r²SCAN", "starting_structure": "a calculated one from the Open Quantum Materials Database"}, "ground_state": {"method": "r²SCAN", "program": "our DFT code", "energy_above_hull_meV_per_atom": 20, "magnetic_order": "none"}, "notes_on_the_results": {"notes": ["VASP then ran HSE06 on two of the defect's structures and on the perfect cell, with the atoms held. Those are the states that were stable in r²SCAN or might become so, and the hybrid hasn't tested any other charge. The valence-band top is the perfect cell's highest level, moved by r²SCAN's step from its k-point to the true top, and the gap of 4.2 eV is HSE06's by our DFT code.", "A carrier is widely spread in the hybrid. In so small a cell its exchange with itself and the size correction then make its level too deep, so that isn't settled.", "As the Fermi level rises through the gap, the defect's charge goes from +2 to +1, then 0. (+2/+1) isn't settled, and came out 3.82 eV above the valence-band top and 0.33 eV below the conduction-band bottom. (+1/0) isn't settled: at a charge of 0, a further electron may well be held like the one before it, but this method can't show by how much. It isn't known whether the defect can turn negative.", "Counting from the valence-band top, the study from r²SCAN's energies, in the same gap, has (+2/+1) shallow, about 0.048 eV from the conduction-band bottom by a hydrogen-like model; (+1/0) shallow, about 0.012 eV from the conduction-band bottom by a hydrogen-like model.", "At a charge of +2, it has 4 O at 2.30 Å, and one Ba atom has moved 0.7 Å away from it. At a charge of +1, with one unpaired electron and 45% of the atoms' spin on five Ba, it has 4 O at 2.29 to 2.32 Å and 2 Sr at 2.79 Å.", "At a charge of +1 a carrier has a wide orbital, which in so small a cell gains up to 0.13 eV too much by exchange with itself, so it may be bound that much less.", "HSE06 often makes so wide a gap too narrow, by a few tenths of an eV or, in the widest, by over 2 eV, so levels may lie further from one edge or both than is given, and one just inside the true gap may be missed."]}, "run_times": {"this_property": ["Our DFT code, r²SCAN single point (6 atoms, 72 k-points): 3 s on 4 vCPUs (Intel Xeon 6975P-C).", "Our DFT code, HSE06 single point with band energies (6 atoms, 50 k-points, bands at 1 k-point): 14 s on 16 vCPUs (AMD EPYC).", "Our DFT code, r²SCAN single point with band energies (6 atoms, 243 k-points, bands at 4 k-points): 5 s on 4 vCPUs (Intel Xeon 6975P-C).", "Our DFT code, r²SCAN DFPT Γ-point phonons, permittivity and Born charges with their ground state (6 atoms, 72 k-points, further k-points of its own for the field's response): 23 s on 4 vCPUs (Intel Xeon Platinum 8488C).", "pydefect, finite-size charge corrections, 8 runs: 2 to 3 s each on 4 vCPUs, summing to 19 s.", "Its runs, timed or not, include those on the perfect crystal, and the semilocal search for the defect's structures."]}}